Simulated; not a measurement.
{"property": "core-level binding energies and their shifts (XPS)", "surface": "amorphous HfO₂ with 6.7 F per nm²", "species": "Hf(NMe2)4 (tetrakis(dimethylamido)hafnium), adsorbed whole. Its Hf is bonded to 1 F of the surface; 2 of its N are each bonded to 1 Hf of the surface.", "structure_from": "r²SCAN+rVV10 in our DFT code relaxed it, after a search with a learned potential. It's the lowest structure found in which the adsorbate stays whole, and its reactions, which may lead lower, weren't searched for. In that functional it lies at -2.92 eV from the clean slab and the free adsorbate.", "series": ["Core levels after adsorption of compounds of Hf on amorphous HfO₂ with 6.7 F per nm², changing the ligands", "Core levels after adsorption of the compounds M(NMe2)4 on amorphous HfO₂ with 6.7 F per nm², changing the central atom M", "Core levels after adsorption of Hf(NMe2)4 on amorphous HfO₂, changing how the surface is ended"], "slab": "The slab was cut from a glass that the learned potential PET-MAD-S 1.6 quenched from the melt, and that r²SCAN+rVV10 relaxed to zero stress. Its lower part is held, and carries three split water molecules. That potential placed the water, and annealed the slab, and r²SCAN+rVV10 then chose among several forms. The top's F atoms took the places of the hydroxyls from four split water molecules. Here its cell has 55 O, 29 Hf, 8 F, 30 H, 8 C and 4 N in all, on 1.19 nm², which makes 0.84 of the added species per nm². This is one patch of 1.2 nm² of one glass, whose sites differ from each other and from other patches'. The clean face is metastable, as a rearranged form of a slab of 97 atoms lies about 0.3 eV lower in r²SCAN+rVV10.", "definition": "A binding energy is the energy that takes one electron out of that atom's core shell, with the other electrons relaxed and the nuclei held, as in the main line of an X-ray photoelectron spectrum (XPS). It counts from the clean face's vacuum level, with the substrate's own lines held where they are on the clean face, as spectra are aligned in practice. A measured spectrum counts from the sample's Fermi level, and so lies several eV lower, so it's the distances between the lines here, the substrate's included, that compare with one. A shift is this line less the other, so that a positive one is a higher binding energy. Its initial-state part is the change in the depth of the shell's Kohn–Sham level without a hole, and its final-state part is the rest, which is negative where the hole is better screened. Satellites, multiplets and vibrations are left out.", "method": "Plane-wave PAW DFT in VASP 6.6.1, in r²SCAN, HSE06 and PBEsol, all on that one structure, with a cutoff of 450 eV, real-space projectors, Gaussian smearing of 0.05 eV, the Γ point, and the Coulomb kernel cut off across the vacuum. The PAW files are O, Hf_sv_GW, F, H, C and N_GW. Each energy is the difference of two self-consistent total energies, with and without the hole (ΔSCF). The hole is spherical and has no spin, and the rest of the core is frozen. The runs have no spin. The electron leaves the slab. Our own classical correction turns the thin slab, with a hole in every cell, into a thick solid with one hole. It treats the hole as a charge in a layered dielectric (after Komsa and Pasquarello, Phys. Rev. Lett. 110, 095505, 2013), whose permittivity is the slab's own answer to a field in r²SCAN. With a hole the bands' fillings are held, with few or no empty bands, so VASP's warnings of too few bands and of their order are expected. The energy is minimised until a step gains under 3 meV, or for at most 16 steps (twice, if those still gain over 30), in PBEsol from the ground state's orbitals, and then in each other functional from the last one's. That aims at the state which grows out of the ground state, though where the hole pulls an empty level down, electrons can drift into it. Charges are Bader's, from critic2, and count the hole's own. They're only a rough guide to a shift, since a hole makes its atom's basin swell, and the border between two atoms of one element moves easily. So a species' gain of Bader electrons overstates what the hole draws from the slab, most of all where its atom is bonded to the surface. A bond here is a distance within about 0.4 Å of the sum of two covalent radii.", "scale": "The calculation gives only differences, so each functional is made to match one measured line of each element, which no shift depends on: Hf 4f7/2 at 14.2 eV from the Fermi level in hafnium (as given by the X-Ray Data Booklet), with HSE06 made to match r²SCAN on HfCl4 gas instead; N 1s at 405.52 eV in NH3 gas (as given by Jana and Herbert, 2023); C 1s at 290.84 eV in CH4 gas (as given by Wang and Chong, 2025); F 1s at 694.31 eV in HF gas (as given by Beach, 1985); O 1s at 539.9 eV in H2O gas (as given by Ozaki et al., 2016). ", "known_errors": "Our lab check was on OH, water and small molecules on oxides, half of them on TiO₂. r²SCAN missed 14 measured shifts between two lines of one element in one sample by 0.30 eV on average, or 11% of their mean size (HSE06 by 0.31 eV and PBEsol by 0.29 eV), and by 1.1 at most, and had the right sign in 14 of the 14 of 0.2 eV or more. It missed 4 distances between lines of unlike elements by 0.34 eV on average, or 0.16% (HSE06 by 0.26 eV and PBEsol by 0.53 eV), and by 0.5 at most. That met our own marks. It had no case like this one, with such a species on this sort of substrate, so these values' errors may be larger. A transition metal's own line in a compound is less sure: r²SCAN missed 6 measured shifts of Ti, Cr, Fe and Co between gases by 0.45 eV on average, or 18% (HSE06 by 0.30 eV). The scale of Hf is set in a metallic crystal, and carries over to other materials less well. On such scales r²SCAN's binding energies of gases were off from measurements by -0.1 to +0.1 eV for Sn, -1.2 to -0.3 eV for Ti, -1.1 to -0.3 eV for Cr, +0.3 to +0.4 eV for Fe and +0.2 to +0.9 eV for Co (at most 0.3%), and no other element was tested. A distance between such a line and another element's has that error too, and shifts between like compounds should be surer. On the molecules by which we chose the PAW files, r²SCAN's shifts differed on average from those of all-electron PySCF, whose whole core relaxes, by 0.04 eV for Hf (2%; 3 molecules; 0.25 eV in the final-state part alone), 0.04 eV for N (1%; 8 molecules; 0.02 eV in the final-state part alone), 0.05 eV for C (1%; 10 molecules; 0.03 eV in the final-state part alone), 0.03 eV for F (3%; 8 molecules; 0.01 eV in the final-state part alone) and 0.03 eV for O (2%; 8 molecules; 0.05 eV in the final-state part alone). In tests on a few insulators and semiconductors, a line moved by 0.03 eV on average and 0.16 at most with the holes twice as far apart, at the same coverage (21 holes, in PBEsol); by 0.03 eV on average and 0.10 at most with a thicker slab (9 holes, in PBEsol); by 0.01 eV on average and 0.08 at most with a finer k-mesh (15 holes, in PBEsol); by 0.03 eV on average and 0.13 at most with a cutoff of 600 eV and exact projectors (9 holes, in r²SCAN). Between our thin slabs of one compound, the distance of the substrate's own lines from each other varies by up to about 0.4 eV (0.7 in SrTiO₃). No shift of a surface species from a free molecule was checked against measurements, and such a one also has the error of the face's vacuum level. The lines are for this coverage, and include the field of the species in the other cells. In three PBEsol tests outside metals, a quarter of the coverage moved a line by 0.14 to 0.37 eV, or 14 to 27% of the species' change to the vacuum level. A line also depends on its structure: bonds 0.02 Å shorter moved one molecule's Hf 4f by 0.22 eV.", "substrate": {"about": "Its own lines are of a hole on one atom near the clean slab's middle, which is only 7 Å under its outermost atoms, moved by their initial-state shifts to the mean of that element's atoms there.", "binding_energy_eV": {"Hf 4f7/2": {"r²SCAN": 21.88, "HSE06": 21.89, "PBEsol": 21.55}, "O 1s": {"r²SCAN": 535.63, "HSE06": 535.63, "PBEsol": 535.78}}, "standard_deviation_of_those_atoms'_levels_in_r²SCAN_eV": {"Hf": 0.26, "O": 0.31}, "electronic_permittivity_in_the_slab's_middle_in_r²SCAN": 4.3, "change_of_the_vacuum_level_from_the_clean_face's_in_r²SCAN_eV": -1.31}, "lines": [{"line": "Hf 4f7/2", "atom": "Hf1", "which_is": "Hf in Hf(NMe2)4, bonded to 4 N, and to F of the surface", "atoms_like_it_with_itself": 1, "bond_lengths_ang": {"N": [2.02, 2.04, 2.13, 2.18], "surface F": [2.24]}, "height_over_the_clean_face's_outermost_heavy_atom_ang": 0.1, "binding_energy_eV": {"r²SCAN": 21.66, "HSE06": 21.7, "PBEsol": 21.31}, "shifts": [{"from": "the substrate's own line", "eV": {"r²SCAN": -0.23, "HSE06": -0.19, "PBEsol": -0.24}, "initial-state_part_in_r²SCAN_eV": -0.19, "final-state_part_in_r²SCAN_eV": -0.04}, {"from": "free Hf(NMe2)4's Hf bonded to 4 N", "eV": {"r²SCAN": 1.46, "HSE06": 1.51, "PBEsol": 1.39}, "initial-state_part_in_r²SCAN_eV": 2.34, "final-state_part_in_r²SCAN_eV": -0.88}], "in_r²SCAN": {"bader_charge_without_and_with_the_hole_e": [2.38, 2.38], "species'_gain_of_bader_electrons_with_the_hole": 0.14, "correction_for_the_hole's_images_already_included_eV": 3.04}}, {"line": "N 1s", "atom": "N2", "which_is": "N in Hf(NMe2)4, bonded to 2 C and Hf, and to Hf of the surface", "atoms_like_it_with_itself": 2, "bond_lengths_ang": {"C": [1.48, 1.48], "Hf": [2.18], "surface Hf": [2.38]}, "height_over_the_clean_face's_outermost_heavy_atom_ang": -0.3, "binding_energy_eV": {"r²SCAN": 404.1, "HSE06": 404.21, "PBEsol": 404.22}, "shifts": [{"from": "free Hf(NMe2)4's N bonded to 2 C and Hf", "eV": {"r²SCAN": 1.14, "HSE06": 1.21, "PBEsol": 1.1}, "initial-state_part_in_r²SCAN_eV": 2.12, "final-state_part_in_r²SCAN_eV": -0.98}], "in_r²SCAN": {"bader_charge_without_and_with_the_hole_e": [-1.3, -1.21], "species'_gain_of_bader_electrons_with_the_hole": 0.17, "range_of_the_like_atoms'_initial-state_shifts_from_this_one_eV": [0.0, 0.08], "correction_for_the_hole's_images_already_included_eV": 2.96}}, {"line": "C 1s", "atom": "C3", "which_is": "C in Hf(NMe2)4, bonded to 3 H and N", "atoms_like_it_with_itself": 8, "bond_lengths_ang": {"H": [1.09, 1.1, 1.1], "N": [1.45]}, "height_over_the_clean_face's_outermost_heavy_atom_ang": 2.1, "binding_energy_eV": {"r²SCAN": 291.54, "HSE06": 291.59, "PBEsol": 291.49}, "shifts": [{"from": "free Hf(NMe2)4's C bonded to 3 H and N (the mean of 8 such atoms, at 290.92 eV in r²SCAN, which lie from 290.85 to 290.98)", "eV": {"r²SCAN": 0.62, "HSE06": 0.65, "PBEsol": 0.6}, "initial-state_part_in_r²SCAN_eV": 1.44, "final-state_part_in_r²SCAN_eV": -0.82}], "in_r²SCAN": {"bader_charge_without_and_with_the_hole_e": [0.41, -0.73], "species'_gain_of_bader_electrons_with_the_hole": 0.11, "range_of_the_like_atoms'_initial-state_shifts_from_this_one_eV": [-0.37, 0.2], "correction_for_the_hole's_images_already_included_eV": 3.23}}, {"line": "N 1s", "atom": "N4", "which_is": "N in Hf(NMe2)4, bonded to 2 C and Hf", "atoms_like_it_with_itself": 2, "bond_lengths_ang": {"C": [1.45, 1.45], "Hf": [2.04]}, "height_over_the_clean_face's_outermost_heavy_atom_ang": 1.9, "binding_energy_eV": {"r²SCAN": 403.75, "HSE06": 403.82, "PBEsol": 403.9}, "shifts": [{"from": "free Hf(NMe2)4's N bonded to 2 C and Hf", "eV": {"r²SCAN": 0.79, "HSE06": 0.81, "PBEsol": 0.77}, "initial-state_part_in_r²SCAN_eV": 1.63, "final-state_part_in_r²SCAN_eV": -0.84}], "in_r²SCAN": {"bader_charge_without_and_with_the_hole_e": [-1.29, -1.19], "species'_gain_of_bader_electrons_with_the_hole": 0.12, "range_of_the_like_atoms'_initial-state_shifts_from_this_one_eV": [0.0, 0.12], "correction_for_the_hole's_images_already_included_eV": 3.18}}, {"line": "Hf 4f7/2", "atom": "Hf5", "which_is": "surface Hf bonded to 5 O and F, and to N of the species", "atoms_like_it_with_itself": 1, "bond_lengths_ang": {"O": [2.01, 2.04, 2.07, 2.17, 2.46], "F": [2.13], "species N": [2.47]}, "height_over_the_clean_face's_outermost_heavy_atom_ang": -3.3, "binding_energy_eV": {"r²SCAN": 22.29, "HSE06": 22.32, "PBEsol": 21.91}, "shifts": [{"from": "the substrate's own line", "eV": {"r²SCAN": 0.41, "HSE06": 0.44, "PBEsol": 0.36}, "initial-state_part_in_r²SCAN_eV": 0.44, "final-state_part_in_r²SCAN_eV": -0.03}], "in_r²SCAN": {"bader_charge_without_and_with_the_hole_e": [2.64, 2.77], "correction_for_the_hole's_images_already_included_eV": 2.63}}, {"line": "F 1s", "atom": "F6", "which_is": "surface F bonded to 2 Hf, and to Hf of the species", "atoms_like_it_with_itself": 1, "bond_lengths_ang": {"Hf": [2.13, 2.64], "species Hf": [2.24]}, "height_over_the_clean_face's_outermost_heavy_atom_ang": -2.0, "binding_energy_eV": {"r²SCAN": 691.22, "HSE06": 691.17, "PBEsol": 691.09}, "in_r²SCAN": {"bader_charge_without_and_with_the_hole_e": [-0.79, -0.04], "correction_for_the_hole's_images_already_included_eV": 2.79}}, {"line": "Hf 4f7/2", "atom": "Hf7", "which_is": "surface Hf bonded to 3 O and 4 F, and to N of the species", "atoms_like_it_with_itself": 1, "bond_lengths_ang": {"O": [2.01, 2.04, 2.05], "F": [2.22, 2.23, 2.28, 2.64], "species N": [2.38]}, "height_over_the_clean_face's_outermost_heavy_atom_ang": -2.6, "binding_energy_eV": {"r²SCAN": 22.49, "HSE06": 22.55, "PBEsol": 22.1}, "shifts": [{"from": "the substrate's own line", "eV": {"r²SCAN": 0.61, "HSE06": 0.67, "PBEsol": 0.55}, "initial-state_part_in_r²SCAN_eV": 0.58, "final-state_part_in_r²SCAN_eV": 0.03}], "in_r²SCAN": {"bader_charge_without_and_with_the_hole_e": [2.69, 2.81], "correction_for_the_hole's_images_already_included_eV": 2.69}}], "agreement_of_the_functionals": {"shifts_whose_sign_they_agree_on": 7, "shifts_whose_sign_they_disagree_on": 0, "their_mean_span": "0.08 eV, or 11% of the shifts' mean size"}, "clean_face's_top_atoms'_binding_energies_in_r²SCAN_eV": ["F bonded to 2 Hf, 1.6 Å deep: 691.22", "Hf bonded to 5 O and F, 3.2 Å deep: 22.53", "F bonded to Hf, 0.0 Å deep: 690.53", "Hf bonded to 6 O and F, 3.5 Å deep: 22.35", "Hf bonded to 5 F and O, 1.8 Å deep: 23.44", "Hf bonded to 3 O and 4 F, 2.7 Å deep: 22.87", "Hf bonded to 4 O and 2 F, 3.4 Å deep: 22.77"], "structure": {"about": "In Å, with z along the outward normal. The atoms with lines are numbered, and the rest of the species and the slab's nearest atoms follow.", "cell_ang": [[11.045, 0.0, 0.0], [-0.301, 10.819, 0.0], [0.0, 0.0, 27.0]], "atoms": ["Hf1 0.00 0.00 0.00", "N2 -1.95 0.91 -0.33", "C3 0.68 2.26 2.04", "N4 0.42 0.85 1.81", "Hf5 0.88 -0.20 -3.40", "F6 -0.66 -0.72 -2.02", "Hf7 -2.38 1.18 -2.65", "C -0.58 -3.08 0.25", "N 0.31 -1.95 0.44", "C 1.50 -2.35 1.17", "H -0.02 -3.96 -0.09", "H -1.09 -3.37 1.18", "H -1.35 -2.85 -0.49", "H 1.25 -2.83 2.12", "H 2.13 -1.48 1.40", "H 2.11 -3.05 0.59", "C -2.23 2.09 0.52", "C -2.67 -0.23 0.30", "H -2.13 1.83 1.58", "H -1.54 2.90 0.30", "H -3.24 2.46 0.35", "H -2.55 -1.15 -0.28", "H -3.74 -0.04 0.35", "H -2.32 -0.40 1.33", "C 0.40 0.15 3.08", "H 0.16 -0.91 2.94", "H -0.35 0.58 3.75", "H 1.37 0.21 3.59", "H 0.61 2.84 1.11", "H -0.05 2.69 2.74", "H 1.68 2.42 2.46", "C 2.92 0.23 -0.76", "N 1.60 0.71 -1.22", "C 1.66 2.18 -1.31", "H 2.96 -0.86 -0.75", "H 3.72 0.58 -1.42", "H 3.13 0.61 0.26", "H 0.67 2.62 -1.48", "H 2.09 2.61 -0.40", "H 2.28 2.48 -2.15", "O -3.21 2.33 -4.08", "O 0.00 -0.80 -5.09", "O 1.81 1.33 -4.38", "O -0.53 1.45 -3.47", "O -2.57 -0.26 -4.10", "O 2.87 -0.77 -3.39", "F -1.82 3.22 -1.97", "F -3.76 -0.47 -2.07", "F -4.20 2.23 -1.77", "F -0.20 5.15 -1.76", "F -2.66 5.04 -0.04", "O 1.21 -2.61 -3.73", "O 1.32 4.28 -3.92", "F -1.49 6.75 -2.92", "F -3.83 6.71 -1.62", "O 4.00 2.70 -4.43", "O 5.56 0.75 -3.64", "Hf 3.31 4.68 -4.08", "Hf -2.36 5.17 -1.92", "Hf 3.75 0.62 -4.70", "Hf -5.09 2.85 -3.54", "Hf -4.46 -1.14 -3.94", "Hf 0.38 2.72 -5.04", "O 4.89 4.58 -2.81"]}, "run_times": ["the ground state of a slab in VASP, in PBEsol and then r²SCAN and then HSE06, with its answer to a field (134 atoms): 2,743 s on 16 vCPUs (AMD EPYC).", "a core hole of a slab in VASP, in PBEsol and then r²SCAN and then HSE06, 7 runs (134 atoms): 1,281 to 2,027 s each on 16 vCPUs (AMD EPYC, Intel Xeon)."]}